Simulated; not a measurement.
{"formula": "Ni5Zn2", "space_group": "Cccm", "property": "Bader charges", "method": {"name": "r²SCAN, with Bader's analysis of the density", "program": "our DFT code", "known_error": "In our tests on over 100 crystals, our DFT code's and VASP's mean charges of an element differed by 0.01 e in the median, and by about 0.3 e at most, in perchlorates, where our DFT code's match a calculation with all the electrons."}, "notes": ["A Bader charge is not an oxidation state: in a salt it's usually smaller, and in an alloy it also counts how the atoms share the space.", "Our own script averages the atoms' charges, and gives any maximum of the density on a bond between two like atoms of a non-metal or metalloid to those atoms.", "Electrons between the atoms, as in an electride, count as an atom's unless the density has a maximum there."], "caution": "The crystal's structure or ground state is in some doubt; see the notes after the results.", "values": {"mean_charges_e": {"Ni": -0.12, "Zn": 0.31}, "mean_basin_volumes_Å3": {"Ni": 11.5, "Zn": 11.8}}, "structure": {"cell": {"a": 6.004, "b": 10.78, "c": 4.998}, "sites": [["Ni", "4a", 0, 0, 0.25], ["Ni", "8h", 0, 0.2285, 0.25], ["Ni", "8l", 0.2201, 0.377, 0], ["Zn", "8l", 0.1949, 0.6061, 0]], "relaxed_in": "r²SCAN", "starting_structure": "a calculated one from the Alexandria database"}, "ground_state": {"method": "r²SCAN", "program": "our DFT code", "energy_above_hull_meV_per_atom": 110, "magnetic_order": "ferromagnetic"}, "notes_on_the_results": {"notes": ["The remaining notes are on the crystal's structure and ground state.", "DFT often gives a metal weak moments that the real one lacks, so this one's may not be real."]}, "run_times": {"this_property": ["Our DFT code, r²SCAN single point with Bader charges (14 atoms, 576 k-points, spin-polarised): 65 s on 16 vCPUs (Intel Xeon)."]}}